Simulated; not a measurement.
{"material": "amorphous SiO₂/largely crystalline HfO₂ with an oxide layer of 50% Ca and 50% Zr", "family": "dipole layers between amorphous silica and largely crystalline hafnia", "design": {"dopant": "Zr", "codopant": "Ca", "share": 50}, "added_cations_1e14_per_cm2": {"Ca": 3.63, "Zr": 3.63}, "method": "Learned potentials made this structure. NEP89 quenched the two films, and PET-MAD relaxed them, and then, with every mass set to 25 u, melted the middle of the stack at 5000 K, held it at 3200 K for 4.5 ps, cooled it to 1400 K in 9 ps and then to 100 K, and relaxed it. r²SCAN at 500 eV (PAW, Γ point, dipole correction) then relaxed it for up to 12 steps, towards 0.12 eV/Å. Atoms tagged 0 stayed where the potentials put them, and those tagged 2 moved as one body. The undoped stacks' and crystalline oxides' values were calculated beforehand in the DFT code, with the same PAW files. A threshold shift is the vacuum step of a blank, which is the same stack with a layer of HfO₂, less this stack's.", "check_against_measurements": "This method missed its check: for six elements, differences between mean shifts were 0.32 V off, where 0.25 was allowed and predicting no change gives 0.44. That supports a large change's direction, and not its size. The other quantities are unchecked. No measured shift was compared for Ca. No measured shift was compared for Zr.", "limits": "There is no silicon channel, gate metal or fixed charge, and the layer was put at the interface by hand. The potentials have no explicit long-range electrostatics. PET-MAD's energies favour large dipoles more than r²SCAN's do, so it probably exaggerates differences between layers. The slab's free faces can set its gap. The melt's height is fixed by an assumed volume for each oxide, which the added thickness mostly repeats.", "note": "This is one small glass. Its step scatters from glass to glass by 0.6 to 1.2 V, depending on the layer, so only the mean of many is a prediction. A state's shares are as the DFT code divides it among the atoms, and another division would give other shares.", "zero_of_the_shifts": "The blank only adds HfO₂ to HfO₂, which should shift nothing, yet its vacuum step lies 0.26 ± 0.05 V from that of the stack with no layer, for an unknown cause. So the zero of these shifts is unsure by about that much, and those from the blank were mostly more negative than the measured ones.", "threshold_shift_of_all_cells_V": {"mean": -0.482, "standard_error": 0.075, "cells": 127, "mean_from_the_stack_with_no_layer": -0.213}, "r2SCAN": {"vacuum_step_hafnia_less_silica_eV": -1.107, "slab_gap_eV": 4.459, "highest_filled_state_shares": {"O": 0.94, "Si": 0.0, "Hf": 0.03, "Ca": 0.01, "Zr": 0.02}, "lowest_empty_state_shares": {"O": 0.39, "Si": 0.0, "Hf": 0.43, "Ca": 0.0, "Zr": 0.17}, "threshold_shift_V": -0.789, "largest_force_left_eV_per_angstrom": 0.068, "dopants": {"Ca": {"effective_coordination_number": 4.76, "oxygen_bond_angstrom": 2.382, "share_of_its_oxygens_on_Si": 0.65, "share_of_its_oxygens_on_Hf": 0.41}, "Zr": {"effective_coordination_number": 5.59, "oxygen_bond_angstrom": 2.099, "share_of_its_oxygens_on_Si": 0.29, "share_of_its_oxygens_on_Hf": 0.67}}, "Si_O_Si_bridges": 43, "oxygens_on_one_Si": 10, "O_O_bonds": 0}, "structure_from_the_learned_potentials": {"cell_angstrom": [10.5, 10.5, 29.0], "elements": "O O O O Si Si O Si Si Si Si O O Si O O O O Si O O O Si O O O Si Si O Si Si Si Si O O O O Si O O O Si O Si O O O O Si O O O O O O Si Si O Si O O O O O Si O O O O Si O O Hf O O O O O O O O O O O O O O Hf O Hf O Hf O O Hf O O O O O Hf Hf O Hf O O O O O Hf O Hf Hf Hf O Hf O Hf O Hf O O O O O O Hf Hf Hf O Hf O O O Hf Hf Hf O O O O Hf Hf O Ca O O Zr O O O Ca Zr Zr Ca O Ca O O Zr O O O O", "tags": "11100110101111110100100100100100010101110111101110000011010011101010010111211112112221122211221212112121222222211222121212121112221211212112111211111111111111111111", "positions_angstrom": [[1.123, 3.313, 10.697], [4.549, 5.196, 13.665], [1.088, 0.346, 14.423], [1.158, 9.436, 7.365], [10.282, 9.322, 8.171], [7.696, 7.001, 11.754], [4.29, 0.495, 13.39], [3.871, 9.848, 6.679], [1.472, 1.752, 15.123], [7.702, 5.45, 6.63], [3.497, 0.398, 9.426], [4.725, 6.633, 11.308], [0.804, 3.208, 14.787], [0.433, 6.904, 12.237], [4.479, 7.843, 13.751], [7.597, 2.624, 13.075], [6.388, 6.367, 6.431], [0.833, 0.7, 11.643], [8.786, 3.986, 9.023], [4.925, 8.612, 6.509], [10.161, 4.757, 9.289], [4.45, 1.598, 9.0], [5.206, 7.167, 7.192], [9.394, 9.728, 12.267], [5.641, 7.363, 8.757], [8.546, 9.056, 5.591], [4.996, 6.567, 12.94], [4.771, 2.083, 7.487], [7.656, 3.997, 5.896], [1.119, 4.767, 9.969], [1.164, 9.407, 5.753], [3.706, 4.853, 8.087], [9.131, 0.048, 5.994], [4.87, 4.948, 9.261], [3.899, 6.18, 7.151], [8.007, 3.32, 10.374], [9.299, 10.493, 7.623], [7.286, 2.3, 11.502], [7.346, 8.541, 11.351], [6.747, 6.615, 13.071], [9.624, 7.906, 7.71], [0.2, 9.738, 11.351], [5.629, 2.144, 11.539], [7.824, 9.952, 12.013], [4.072, 10.465, 10.884], [0.422, 7.996, 5.345], [2.049, 1.115, 9.532], [7.102, 6.075, 10.56], [5.581, 6.251, 9.964], [3.931, 3.467, 7.255], [6.352, 2.299, 7.355], [4.395, 0.877, 6.444], [0.125, 0.099, 5.287], [2.744, 9.601, 5.494], [8.435, 4.392, 18.018], [1.724, 1.852, 10.945], [9.46, 7.758, 6.075], [1.148, 5.911, 11.133], [7.792, 2.586, 6.701], [8.871, 6.288, 5.854], [5.961, 9.667, 19.818], [7.724, 0.771, 11.071], [0.914, 6.602, 13.757], [8.246, 1.367, 5.712], [4.365, 1.213, 11.937], [8.867, 2.793, 7.912], [3.044, 2.162, 11.829], [2.251, 5.004, 8.786], [7.91, 5.144, 8.236], [4.179, 0.969, 14.986], [3.472, 9.816, 8.267], [10.462, 9.437, 9.773], [10.067, 10.213, 15.902], [3.291, 6.106, 20.065], [1.555, 9.516, 23.71], [5.798, 4.338, 17.848], [0.315, 3.642, 17.75], [8.516, 6.012, 20.048], [1.128, 8.965, 16.378], [6.797, 6.018, 23.713], [3.407, 9.554, 19.95], [0.51, 2.577, 19.955], [1.869, 7.766, 21.893], [9.612, 9.521, 23.66], [9.609, 6.025, 23.667], [5.531, 1.759, 15.299], [7.62, 2.884, 16.178], [5.65, 0.768, 23.281], [4.4, 4.276, 21.7], [8.242, 6.022, 22.191], [5.758, 6.107, 19.561], [4.519, 4.385, 19.538], [4.399, 0.768, 21.695], [7.125, 4.27, 21.897], [7.032, 2.829, 18.231], [7.124, 0.77, 21.897], [3.564, 7.823, 17.961], [4.355, 6.028, 23.658], [3.24, 2.518, 20.095], [1.145, 1.39, 16.694], [5.653, 4.27, 23.285], [4.84, 7.948, 19.578], [7.123, 7.77, 21.899], [4.742, 0.864, 19.623], [1.872, 0.768, 21.893], [9.652, 0.77, 21.707], [9.611, 2.52, 23.662], [6.798, 9.52, 23.713], [1.87, 4.272, 21.887], [2.987, 9.518, 22.177], [4.356, 9.521, 23.65], [9.922, 0.82, 19.639], [2.137, 6.314, 18.352], [0.407, 0.768, 23.288], [9.651, 4.272, 21.708], [5.649, 7.769, 23.285], [5.722, 2.708, 19.819], [0.408, 4.269, 23.288], [9.329, 5.207, 15.345], [0.405, 7.767, 23.291], [1.52, 6.122, 16.423], [1.554, 6.015, 23.711], [8.773, 9.44, 19.907], [1.554, 2.522, 23.704], [6.31, 0.945, 18.109], [8.455, 2.428, 19.823], [7.382, 9.779, 18.185], [2.99, 6.02, 22.18], [8.24, 9.52, 22.189], [4.357, 2.521, 23.649], [9.794, 4.221, 19.539], [6.798, 2.52, 23.709], [7.496, 10.074, 16.103], [9.404, 8.539, 15.011], [8.242, 2.52, 22.187], [9.85, 7.548, 19.557], [2.989, 2.521, 22.175], [6.4, 8.048, 17.986], [1.193, 0.337, 19.017], [9.652, 7.767, 21.707], [0.54, 5.794, 19.524], [1.933, 2.406, 18.477], [7.122, 6.091, 17.929], [4.399, 7.768, 21.697], [2.396, 4.881, 14.591], [9.29, 6.793, 12.028], [3.05, 2.167, 14.998], [9.653, 3.428, 16.114], [2.941, 4.289, 18.204], [1.035, 8.445, 11.949], [6.741, 6.239, 16.036], [2.52, 8.973, 14.193], [2.435, 9.637, 17.864], [7.398, 1.201, 14.792], [6.554, 4.5, 14.698], [9.235, 0.302, 17.795], [6.506, 8.27, 15.036], [1.126, 8.113, 18.846], [9.093, 7.257, 17.668], [10.236, 6.928, 15.809], [9.368, 1.474, 15.158], [3.485, 0.985, 18.061], [7.085, 10.162, 13.423], [3.727, 10.137, 15.776]]}, "structure_after_r2SCAN": {"cell_angstrom": [10.5, 10.5, 29.0], "elements": "O O O O Si Si O Si Si Si Si O O Si O O O O Si O O O Si O O O Si Si O Si Si Si Si O O O O Si O O O Si O Si O O O O Si O O O O O O Si Si O Si O O O O O Si O O O O Si O O Hf O O O O O O O O O O O O O O Hf O Hf O Hf O O Hf O O O O O Hf Hf O Hf O O O O O Hf O Hf Hf Hf O Hf O Hf O Hf O O O O O O Hf Hf Hf O Hf O O O Hf Hf Hf O O O O Hf Hf O Ca O O Zr O O O Ca Zr Zr Ca O Ca O O Zr O O O O", "tags": "11100110101111110100100100100100010101110111101110000011010011101010010111211112112221122211221212112121222222211222121212121112221211212112111211111111111111111111", "positions_angstrom": [[1.23, 3.414, 10.748], [4.899, 5.1, 13.538], [1.586, 0.431, 14.124], [1.158, 9.436, 7.365], [10.282, 9.322, 8.171], [7.834, 7.04, 11.623], [4.515, 0.47, 13.299], [3.871, 9.848, 6.679], [1.935, 1.839, 14.82], [7.702, 5.45, 6.63], [3.494, 0.401, 9.418], [4.836, 6.634, 11.288], [1.274, 3.271, 14.422], [0.57, 7.034, 12.098], [4.64, 7.72, 13.75], [7.754, 2.578, 12.922], [6.388, 6.367, 6.431], [0.709, 0.86, 11.576], [8.786, 3.986, 9.023], [4.925, 8.612, 6.509], [10.165, 4.732, 9.306], [4.45, 1.598, 9.0], [5.206, 7.167, 7.192], [9.389, 9.804, 12.205], [5.641, 7.363, 8.757], [8.546, 9.056, 5.591], [5.245, 6.527, 12.881], [4.771, 2.083, 7.487], [7.656, 3.997, 5.896], [1.134, 4.815, 9.947], [1.164, 9.407, 5.753], [3.706, 4.853, 8.087], [9.131, 0.048, 5.994], [4.893, 4.944, 9.244], [3.899, 6.18, 7.151], [7.997, 3.331, 10.323], [9.299, 10.493, 7.623], [7.306, 2.276, 11.393], [7.435, 8.548, 11.16], [6.943, 6.682, 12.965], [9.624, 7.906, 7.71], [0.201, 9.85, 11.311], [5.654, 2.201, 11.468], [7.821, 9.95, 11.88], [4.096, 10.459, 10.857], [0.422, 7.996, 5.345], [2.063, 1.144, 9.547], [7.191, 6.066, 10.488], [5.648, 6.233, 9.933], [3.931, 3.467, 7.255], [6.352, 2.299, 7.355], [4.395, 0.877, 6.444], [0.125, 0.099, 5.287], [2.744, 9.601, 5.494], [8.995, 4.477, 17.666], [1.743, 1.915, 10.947], [9.46, 7.758, 6.075], [1.23, 6.065, 10.964], [7.792, 2.586, 6.701], [8.871, 6.288, 5.854], [6.55, 9.741, 19.502], [7.671, 0.747, 10.912], [1.215, 6.668, 13.533], [8.246, 1.367, 5.712], [4.436, 1.22, 11.877], [8.867, 2.793, 7.912], [3.072, 2.114, 11.855], [2.251, 5.004, 8.786], [7.91, 5.144, 8.236], [4.589, 0.953, 14.886], [3.472, 9.816, 8.267], [10.452, 9.479, 9.755], [10.542, 10.316, 15.614], [3.906, 6.209, 19.695], [2.194, 9.628, 23.342], [6.374, 4.391, 17.504], [0.883, 3.782, 17.365], [9.131, 6.114, 19.688], [1.606, 9.078, 16.116], [7.437, 6.13, 23.345], [4.008, 9.658, 19.569], [1.121, 2.706, 19.575], [2.509, 7.878, 21.526], [10.252, 9.633, 23.293], [10.248, 6.137, 23.3], [5.973, 1.669, 15.194], [8.117, 2.897, 15.891], [6.289, 0.88, 22.914], [5.039, 4.387, 21.332], [8.881, 6.133, 21.823], [6.364, 6.19, 19.216], [5.102, 4.465, 19.17], [5.039, 0.88, 21.328], [7.765, 4.382, 21.53], [7.621, 2.892, 17.942], [7.764, 0.881, 21.529], [4.147, 7.889, 17.589], [4.995, 6.14, 23.291], [3.838, 2.634, 19.71], [1.538, 1.5, 16.377], [6.293, 4.382, 22.917], [5.419, 8.026, 19.215], [7.763, 7.882, 21.532], [5.318, 0.954, 19.247], [2.512, 0.88, 21.525], [10.291, 0.882, 21.339], [10.251, 2.631, 23.294], [7.438, 9.632, 23.345], [2.51, 4.384, 21.52], [3.627, 9.629, 21.809], [4.996, 9.633, 23.282], [10.533, 0.95, 19.294], [2.723, 6.403, 17.991], [1.046, 0.88, 22.92], [10.29, 4.384, 21.34], [6.289, 7.881, 22.918], [6.313, 2.793, 19.495], [1.047, 4.38, 22.921], [9.81, 5.276, 15.077], [1.044, 7.879, 22.924], [2.017, 6.264, 16.104], [2.193, 6.126, 23.344], [9.385, 9.546, 19.57], [2.194, 2.634, 23.337], [6.896, 1.011, 17.8], [9.068, 2.556, 19.505], [7.97, 9.841, 17.917], [3.63, 6.131, 21.812], [8.879, 9.632, 21.822], [4.996, 2.632, 23.282], [10.391, 4.333, 19.166], [7.438, 2.631, 23.341], [8.099, 10.04, 15.837], [10.022, 8.642, 14.65], [8.881, 2.631, 21.82], [10.46, 7.652, 19.221], [3.628, 2.633, 21.807], [6.917, 8.148, 17.624], [1.787, 0.453, 18.681], [10.292, 7.878, 21.339], [1.134, 5.9, 19.16], [2.512, 2.528, 18.089], [7.691, 6.179, 17.61], [5.038, 7.88, 21.33], [2.765, 4.999, 14.33], [9.432, 6.882, 11.909], [3.526, 2.206, 14.904], [10.141, 3.496, 15.777], [3.53, 4.398, 17.817], [1.112, 8.596, 11.862], [7.191, 6.31, 15.758], [2.822, 9.012, 13.963], [2.992, 9.71, 17.538], [7.824, 1.18, 14.576], [6.841, 4.453, 14.613], [9.75, 0.479, 17.492], [6.525, 8.36, 15.081], [1.733, 8.206, 18.534], [9.6, 7.423, 17.364], [10.708, 7.037, 15.516], [9.808, 1.516, 14.776], [4.05, 1.111, 17.679], [7.11, 10.148, 13.302], [4.192, 10.063, 15.623]]}, "run_times": ["melt and quench of 2 cells with the learned potential PET-MAD, 64 runs (164 atoms): 1,963 to 5,732 s each on 4 vCPUs (AMD EPYC, Intel Xeon).", "r²SCAN relaxation, 127 runs (164 atoms): 104 to 916 s each on 16 vCPUs (AMD EPYC, Intel Xeon).", "HSE06 single point, 4 runs (164 atoms): 477 to 692 s each on 16 vCPUs (AMD EPYC, Intel Xeon)."]}